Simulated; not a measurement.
{"formula": "Ca2InNbO6", "space_group": "P2_1/c", "property": "the electronic and static permittivities, Born charges and optical vibrations at Γ", "method": {"name": "the dielectric response, starting from the crystal as relaxed in HSEsol", "program": "our DFT code", "run_in": "HSEsol", "by_quantity": ["birefringence: HSEsol, of the electrons alone, at long wavelengths; in size", "refractive index: HSEsol, of the electrons alone, at long wavelengths"], "in_general": "Perturbation theory gives the electronic permittivity and, except in most magnets, the Born charges. Where it can't take the ground state's functional, another stands in. Harmonic vibrations give the ions' part. Against measurements, r²SCAN's electronic permittivity was typically 5% off (HSE06's 2%), at worst 31% high or 66% low, and the top frequency 3%. Across 120 crystals, r²SCAN's static permittivity was typically 4% off below 20, and 21% above. Our DFT code gives the electrons' response and force constants. A repeat uses VASP. Our own scripts take slopes where runs give only forces or Berry phases, impose symmetry and sum rules, find the modes, and apply Gonze and Lee's formulas.", "caveats": ["Our DFT code calculated the response to a field and the vibrations at Γ by perturbation theory in HSEsol, for the relaxed crystal. The force constants come from a coarser k-mesh than usual, and are corrected by the change that r²SCAN shows between the two. The field's k-mesh was a little too coarse. So the response is corrected by two thirds of the change that r²SCAN shows from that mesh to a converged one, since HSE06's electronic permittivity changed by about that share in our tests."]}, "values": {"electronic_permittivity": 4.14, "static_permittivity": 26.1, "refractive_index": 2.035, "birefringence": 0.022, "lowest_optical_vibration_at_Γ_in_cm⁻¹": 98, "highest_vibration_at_Γ_without_the_longitudinal_shift_in_cm⁻¹": 808, "highest_vibration_at_Γ_with_the_longitudinal_shift_in_cm⁻¹": 808}, "structure": {"cell": {"a": 5.464, "b": 5.668, "c": 9.572, "beta": 124.97}, "sites": [["Ca", "4e", 0.2618, -0.0547, 0.7472], ["In", "2a", 0, 0, 0], ["Nb", "2d", 0.5, 0, 0.5], ["O", "4e", 0.1559, -0.0404, 0.2611], ["O", "4e", 0.2598, 0.1901, 0.5511], ["O", "4e", 0.3735, 0.713, 0.5596]], "relaxed_in": "HSEsol", "starting_structure": "a measured one from the Crystallography Open Database"}, "notes_on_the_results": {"notes": ["Our DFT code calculated the response to a field and the vibrations at Γ by perturbation theory in HSEsol, for the relaxed crystal. The force constants come from a coarser k-mesh than usual, and are corrected by the change that r²SCAN shows between the two. The field's k-mesh was a little too coarse. So the response is corrected by two thirds of the change that r²SCAN shows from that mesh to a converged one, since HSE06's electronic permittivity changed by about that share in our tests. Uncorrected, its mean is 4.10.", "Electronic permittivity ε∞, with the ions held: 4.18 along b, and from 4.09 to 4.16 in the plane of a and c, with a mean of 4.14. Well below the gap and above the vibrations, the mean gives a refractive index of 2.035, and the birefringence is 0.022.", "Born charges in e, as means over directions: Ca +2.41, In +3.91, Nb +6.70, O1 −2.57 (principal values −4.05, −1.99 and −1.68), O2 −2.56 (principal values −4.05, −1.88 and −1.77), O3 −2.59 (principal values −4.18, −1.82 and −1.76).", "Static permittivity, with the ions free and the cell held: 22.1 along b, and from 22.0 to 34.3 in the plane of a and c, with a mean of 26.1. Of the 22.0 that the ions add to the mean, 3.88 comes from the vibration at 105 cm⁻¹ (kinetic energy 40% O, 35% In and 17% Nb), 2.81 from that at 205 cm⁻¹ (49% O, 39% In and 11% Nb) and 2.12 from that at 147 cm⁻¹ (37% In, 35% Ca and 23% O). The polar vibrations' mean frequency, weighted by what each adds and taken over inverse squares, is 170 cm⁻¹.", "Optical vibrations at Γ, without the longitudinal shift, run from 98 to 808 cm⁻¹, and number 57. The lowest one's kinetic energy is 30% Nb, 30% O, 27% In and 14% Ca, and the highest one's 100% O. With the field that a long polar wave brings, the polar vibrations reach 764 cm⁻¹ at most, so the highest frequency is still the 808 of one that isn't polar."]}, "run_times": {"this_calculation": ["Our DFT code, HSEsol DFPT Γ-point phonons with their ground state (20 atoms, 18 k-points): 31 min on 16 vCPUs (Intel Xeon).", "Our DFT code, r²SCAN DFPT Γ-point phonons with their ground state, 2 runs (20 atoms): 2.0 min (18 k-points) and 8.5 min (36 k-points) on 16 vCPUs.", "Our DFT code, HSEsol single point (20 atoms, 12 k-points): 33 s on 16 vCPUs (Intel Xeon).", "Our DFT code, HSEsol DFPT permittivity and Born charges with their ground state (20 atoms, 12 k-points): 3.3 min on 16 vCPUs (AMD EPYC).", "Our DFT code, r²SCAN DFPT permittivity and Born charges with their ground state, 2 runs (20 atoms): 29 s (12 k-points) and 84 s (36 k-points, 144-point k-mesh for the field's response in a reduced basis) on 16 vCPUs (AMD EPYC).", "Together these used 13 vCPU-hours."]}}